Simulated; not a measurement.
{"formula": "CoHf6N4", "space_group": "Cmcm", "property": "band gap", "method": {"name": "HSE06, without phonons or spin–orbit coupling", "program": "dft", "known_error": "In our tests HSE06 left no gap in two magnets that are measured to have one of about 1 eV or more."}, "notes": ["The calculation keeps the crystal's symmetry, so it could miss a gap that needs orbitals or charges to order, or atoms to pair.", "The remaining notes are on the crystal's structure and ground state.", "r²SCAN can give a metal moments that are too large, or that the real one lacks, and can choose the wrong order."], "values": {"band_gap_eV": 0.0, "sizes_of_the_largest_moments_within_atomic_spheres_μB": {"Co": 1.44}}, "structure": {"cell": {"a": 3.22, "b": 10.815, "c": 16.854}, "sites": [["Co", "4c", 0, 0.16, 0.25], ["Hf", "4a", 0, 0, 0], ["Hf", "4c", 0, 0.8414, 0.25], ["Hf", "8f", 0, 0.2738, 0.0824], ["Hf", "8f", 0, 0.4571, 0.6562], ["N", "8f", 0, 0.0934, 0.6194], ["N", "8f", 0, 0.3624, 0.5383]], "relaxed_in": "r²SCAN", "starting_structure": "a calculated one from the Alexandria database"}, "ground_state": {"method": "r²SCAN", "program": "dft", "energy_above_hull_meV_per_atom": 1, "band_gap_eV": 0.0, "band_gap_with_spin_orbit_eV": 0.0, "magnetic_order": "antiferromagnetic"}, "run_times": {"this_property": ["HSE06 single point with band energies, 2 runs (22 atoms, 54 k-points, bands at 14 k-points, spin-polarised): 4.5 to 4.8 min each on 32 vCPUs.", "PBEsol+U single point, 4 runs (22 atoms, 12 k-points, spin-polarised): 16 to 84 s each on 4 vCPUs, summing to 2.4 min.", "PBEsol+U search for the lowest filling of the orbitals (22 atoms, 12 k-points, spin-polarised, light settings): 2.1 min on 4 vCPUs (Intel Xeon 6975P-C).", "Together these used 5.3 vCPU-hours."]}}